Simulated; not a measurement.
{"formula": "FeAl", "space_group": "Cm", "property": "relaxed structure and formation energy", "method": {"name": "r²SCAN", "program": "dft", "known_error": "On magnetic metals in our tests, it missed measured formation enthalpies by 0.08 eV per atom and volumes by 2% on average. Its competing phases and elements may have used any of our builds. Put on one zero, their energies agreed within 0.13 meV per atom in nine of ten, but about one magnetic run in fifty ended in another state."}, "notes": ["A learned potential took the relaxation's first steps, and DFT finished it. No distortion of lower symmetry was looked for, except any that an order of spins or orbitals brings, so the crystal may be unstable against one.", "The hull is built from a list of measured and predicted phases of these elements, in the same method. Most of those were relaxed by a learned potential and then loosely by DFT, which in a few left the potential's cell as it was.", "In our tests the cohesive energies of 22 transition metals missed by 0.4 eV per atom on average, and a compound carries its elements' errors in proportion.", "The states at the Fermi level are averaged over about 0.1 eV.", "A label such as Fe1 counts that element's sites, in the structure's order.", "The formation energy is relative to ferromagnetic bcc Fe and fcc Al.", "r²SCAN puts the magnetic metals Cr, Fe and Co too low in energy beside many of their compounds, so one that has been made can seem unstable, most of all where that element is among its competing phases. In our tests, the formation energies of CoSb, Co₂P, Zr₂Co, HfCo₂, FeGe, FeSi and Cr₃Si lay about 0.1 to 0.2 eV per atom above measured ones, but those of Pt's alloys with Cr or Fe (CrPt₃, FePt, FePt₃ and Fe₃Pt) lay about as far below.", "r²SCAN can give a metal moments that are too large, or that the real one lacks, and can choose the wrong order."], "values": {"formation_energy_eV_per_atom": -0.2, "energy_above_hull_meV_per_atom": 43, "cohesive_energy_eV_per_atom": 4.33, "band_gap_eV": 0.0, "states_at_fermi_level_per_eV_per_atom": 0.36, "unenhanced_sommerfeld_coefficient_mJ_per_K2_per_mol_of_atoms": 0.85, "density_g_per_cm3": 5.32, "volume_Å3_per_atom": 12.92, "magnetic_order": "antiferromagnetic", "kind_of_order_is_decided_in_this_method": true, "net_moment_μB_per_formula_unit": 0.0, "dimensions_of_bonding": 3, "is_polar": true, "nearest_neighbours_Å": {"Fe–Fe": 2.43, "Fe–Al": 2.51}, "neighbours": {"Fe1": "2 Fe at 2.43 Å and 7 Al (4 at 2.51, 2 at 2.56 and 1 at 2.72 Å)", "Fe2": "4 Fe (2 at 2.47 and 2 at 2.96 Å) and 8 Al at 2.54 to 2.94 Å", "Fe3": "4 Fe (2 at 2.43 and 2 at 2.47 Å) and 5 Al (2 at 2.59, 1 at 2.60 and 2 at 2.62 Å)", "Al1": "5 Fe (2 at 2.51, 2 at 2.54 and 1 at 2.81 Å) and 7 Al at 2.68 to 2.96 Å", "Al2": "8 Fe (7 at 2.51 to 2.60 and 1 at 2.94 Å) and 5 Al (2 at 2.68, 1 at 2.84 and 2 at 2.96 Å)", "Al3": "7 Fe at 2.56 to 2.72 Å and 6 Al at 2.72 to 2.96 Å"}, "lowest_mixture_of_other_formulas": [{"formula": "Fe3Al4", "space_group": "C2/m", "share_of_atoms": 0.7, "formation_energy_eV_per_atom": -0.251, "structure_is_by_analogy": true}, {"formula": "Fe2Al", "space_group": "P-3m1", "share_of_atoms": 0.3, "formation_energy_eV_per_atom": -0.227, "structure_is_from": "Alexandria"}], "energy_above_that_mixture_meV_per_atom": 43}, "measured": ["Measured on AlFe (Pm-3m): band gap 0 eV (metallic, no gap).", "Measured on FeAl (Pm-3m): density 5.56 g/cm³.", "Measured on FeAl (Pm-3m): density 5.6 g/cm³.", "Measured on FeAl (Pm-3m): formation enthalpy -51.04 kJ/mol (298 K).", "Measured on FeAl (Pm-3m): formation enthalpy -50 kJ/mol (thermochemical measurement).", "Measured on FeAl (B2, Pm-3m): formation enthalpy -12.2 kcal/mol.", "Measured on AlFe (Pm-3m): volume 12.32 Å³/atom (diffraction)."], "structure": {"cell": {"a": 8.989, "b": 2.957, "c": 6.214, "beta": 110.2}, "sites": [["Fe", "2a", 0, 0, 0], ["Fe", "2a", 0.0229, 0, 0.5036], ["Fe", "2a", 0.3673, 0, 0.1867], ["Al", "2a", 0.3565, 0, 0.6655], ["Al", "2a", 0.675, 0, 0.3123], ["Al", "2a", 0.6784, 0, 0.8566]], "relaxed_in": "r²SCAN", "before_relaxation": {"source": "a calculated one from the Alexandria database", "space_group": "Cm", "cell": {"a": 8.982, "b": 3.037, "c": 5.885, "beta": 108.78}, "sites": [["Fe", "2a", 0, 0, 0], ["Fe", "2a", 0.0241, 0, 0.4987], ["Fe", "2a", 0.3584, 0, 0.1825], ["Al", "2a", 0.3616, 0, 0.6638], ["Al", "2a", 0.6686, 0, 0.3106], ["Al", "2a", 0.6768, 0, 0.8475]]}}, "notes_on_the_results": {"notes": ["Another structure of this formula, one built by analogy with a form of FeGa, in space group R-3m, lies 32 meV per atom below the crystal. That structure has a formation energy of −0.233 eV per atom and 13.1 Å³ per atom, and is listed with 26 atoms in its primitive cell. On its own mesh of k-points, that structure's gap is zero in r²SCAN.", "Another structure of this formula, one from the Materials Project in space group P4/mmm, lies 2 meV per atom above the crystal, which counts as a tie, and its volume is about 2% smaller."]}, "run_times": {"relaxation_and_ground_state": ["The learned potential PET-OMat, first guess at the structure, which DFT may not use (6 atoms): 6 s on 4 vCPUs (Intel Xeon).", "r²SCAN single point, 12 runs (6 atoms): from 9 s (480 k-points, light settings) to 34 s (480 k-points, spin-polarised, light settings) on 4 vCPUs (AMD EPYC), summing to 4.0 min.", "r²SCAN single point, 23 runs (spin-polarised): from 7 s (12 atoms, 240 k-points, light settings) to 24 s (12 atoms, 200 k-points, light settings) on 16 vCPUs, summing to 4.7 min.", "r²SCAN relaxation, 3 runs (spin-polarised): from 12 s (6 atoms, 540 k-points, 9 steps) to 44 s (12 atoms, 300 k-points, 7 steps) on 16 vCPUs (AMD EPYC), summing to 76 s.", "r²SCAN single point (6 atoms, 400 k-points, spin-polarised, light settings): 47 s on 4 vCPUs (AMD EPYC).", "r²SCAN single point with band energies (12 atoms, 576 k-points, bands at 462 k-points, spin-polarised): 48 s on 16 vCPUs (AMD EPYC).", "Together these used 2.1 vCPU-hours."]}}